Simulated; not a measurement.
{"formula": "Dy2Sn2O7", "space_group": "Fd-3m", "property": "electric field gradients and quadrupole couplings", "method": {"name": "r²SCAN", "program": "our DFT code", "known_error": "In our tests on 74 crystals, 83 quadrupole couplings of various elements lay typically 10% from the measured ones, and within 25% four times in five, though small ones can be far off."}, "notes": ["The gradients are for atoms at rest. Vzz is the tensor's principal value of largest size. A coupling is the size of eQVzz/h, for the isotope's tabulated quadrupole moment Q (Stone, IAEA, INDC(NDS)-0833, 2021). A site's number counts its element's sites in the structure's order.", "Spin–orbit coupling is left out, which can move the gradients at and beside Sn. In our tests it moved some heavy elements' by next to nothing, and Bi's in Bi₂Se₃ by over half.", "Any hyperfine field from the 4f moments of Dy is left out.", "The remaining notes are on the crystal's structure and ground state.", "Dy is calculated as trivalent, with its 4f electrons held in the core, so their moment and levels are left out. Its PAW file is pslibrary's, regenerated with an added f projector that was set by agreement with VASP.", "The gap in r²SCAN is usually too narrow, but the 4f levels that are left out, above all Pr's and Tb's, can really lie inside a wide gap, and make the real one narrower still.", "The ground state's values with spin–orbit coupling are our DFT code's without it, plus the changes that VASP finds in r²SCAN, since our DFT code can't add it with our PAW files that hold 4f electrons in the core."], "structure": {"origin_choice": 2, "cell": {"a": 10.385}, "sites": [["Dy", "16c", 0, 0, 0], ["Sn", "16d", 0.5, 0.5, 0.5], ["O", "8a", 0.125, 0.125, 0.125], ["O", "48f", 0.4119, 0.125, 0.125]], "relaxed_in": "r²SCAN", "starting_structure": "a calculated one from the Materials Project"}, "values": {"sites": {"Dy": {"Vzz_1e21_V_per_m2": null}, "Sn": {"Vzz_1e21_V_per_m2": 9.77, "asymmetry": 0.0}, "O1": {"Vzz_1e21_V_per_m2": 0.0}, "O2": {"Vzz_1e21_V_per_m2": -5.31, "asymmetry": 0.25, "Vzz_axis": "along ⟨110⟩", "isotope": "17O", "quadrupole_coupling_size_MHz": 3.29, "highest_NQR_line_MHz": 0.974}}}, "ground_state": {"method": "r²SCAN", "program": "our DFT code", "energy_above_hull_meV_per_atom": 0, "magnetic_order_without_4f_moments": "none"}, "notes_on_the_results": {"notes": ["In 10²¹ V/m², Vzz comes out as −19.6 (asymmetry 0.00) at Dy. That isn't given as a value, since the 4f electrons are frozen as a round shell, which leaves out their own gradient.", "By Löwdin's projections, O2's p orbital along the axis of Vzz holds 1.78 electrons, and the two across it 1.65 each on average. These counts move charge from anions to cations, so they compare only between sites with like neighbours, and to about 0.03 electron. In our tests an imbalance of under 0.2 electron followed the gradient poorly."]}, "run_times": {"this_property": ["Our DFT code, r²SCAN single point with electric field gradients (22 atoms, 5×5×5 k-mesh): 10 s on 4 vCPUs (AMD EPYC).", "Our DFT code, r²SCAN single point (22 atoms, 5×5×5 k-mesh): 13 s on 4 vCPUs (AMD EPYC).", "Together these used 92 vCPU-seconds."]}}